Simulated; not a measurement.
{"formula": "HfPt", "space_group": "Cmcm", "property": "relaxed structure and ground state", "method": {"name": "rev-vdW-DF2", "program": "VASP 6.6.1", "in_general": "The crystal is relaxed with density functional theory in VASP, a plane-wave PAW code, using rev-vdW-DF2, a nonlocal van der Waals functional, with spin. DFT starts from a learned potential's guess (PET-MAD or PET-OMat) where that lies near the starting structure, and from the starting structure too where the guess goes far. A few collinear magnetic orders are tried wherever a moment survives, and the relaxation keeps the starting symmetry unless such an order lowers it. All this is at 0 K, for perfectly ordered crystals, without zero-point energy, spin–orbit coupling or a Hubbard U. VASP gives the energies, forces and stresses, and our own optimiser moves the atoms and the cell, with the stress corrected for the finite cutoff."}, "structure": {"cell": {"a": 3.378, "b": 10.291, "c": 4.279}, "sites": [["Hf", "4c", 0, 0.1424, 0.25], ["Pt", "4c", 0, 0.4072, 0.25]], "relaxed_in": "rev-vdW-DF2", "starting_structure": "a calculated one from the Materials Project", "before_relaxation": {"space_group": "Cmcm", "cell": {"a": 3.37, "b": 10.32, "c": 4.263}, "sites": [["Hf", "4c", 0, 0.1423, 0.25], ["Pt", "4c", 0, 0.4069, 0.25]]}}, "values": {"volume_Å3_per_atom": 18.59, "density_g_per_cm3": 16.68, "formation_energy_eV_per_atom": -1.143, "band_gap_eV": 0.0, "magnetic_order": "none"}, "notes_on_the_results": {"notes": ["Relaxed HfPt: space group Cmcm, 4 atoms in the primitive cell, 18.59 Å³ per atom, 16.68 g/cm³", "Neighbours: Hf has 7 Pt (1 at 2.72, 4 at 2.77 and 2 at 2.95 Å) and 6 Hf (2 at 3.38 and 4 at 3.51 Å). Pt has 7 Hf (1 at 2.72, 4 at 2.77 and 2 at 2.95 Å) and 2 Pt at 2.87 Å.", "Formation energy: −1.143 eV per atom, from hcp Hf (space group P6_3/mmc) and fcc Pt (space group Fm-3m).", "Magnetism: no moments. No lower state came from starting with parallel spins.", "Band gap (rev-vdW-DF2): none, so it is a metal. The density of states at the Fermi level, averaged over about 0.1 eV, is 0.42 per eV per atom."]}, "run_times": {"this_calculation": ["VASP, rev-vdW-DF2 single point, 3 runs (4 atoms, light settings): from 29 s (72 k-points, spin-polarised) to 47 s (320 k-points, spin-polarised) on 16 vCPUs (AMD EPYC), summing to 1.8 min.", "The learned potential PET-OMat, finite-difference Hessian to precondition DFT's relaxation, 2 runs (4 atoms): 12 to 16 s each on 4 vCPUs (AMD EPYC).", "VASP, rev-vdW-DF2 relaxation, 2 runs (4 atoms): 93 s (240 k-points, 4 steps) and 4.4 min (1,536 k-points, 3 steps) on 16 vCPUs.", "VASP, rev-vdW-DF2 single point with band energies (4 atoms, 576 k-points, bands at 256 k-points): 93 s on 16 vCPUs (AMD EPYC).", "Together these used 2.5 vCPU-hours."]}}